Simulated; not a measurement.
{"formula": "Hg6Si2O7", "space_group": "C2/m", "property": "point defect", "of": {"defect": "Si vacancy"}, "method": {"name": "r²SCAN supercell at one k-point, searched from several starting structures in PBEsol, corrected for its size, and set against HSE06's band edges", "program": "VASP 6.6.1, with our DFT code for the band edges and the permittivity, and pydefect 0.10.1 for the correction"}, "notes": ["Charges from +4 to −4 were calculated, in a supercell of 60 atoms whose images lie 9.8 Å apart. There, at one mean-value k-point, away from Γ, VASP relaxed 39 defect structures with PBEsol, and then, with r²SCAN, the best at each charge that the defect held. A relaxation stops, often at its first step in the second functional, once it is predicted to gain under 4 meV more in the first or 8 meV in the second, and that gain is counted. One that runs out of steps may have up to 50 meV left. The size correction (after Kumagai and Oba) uses a static permittivity of 10.2 to 12.5 by axis.", "Each charge's spin was chosen at a k-point that splits degenerate levels, and in PBEsol unless another came close there, so a higher one may be the true one. Only the nearest neighbours are listed, so longer bonds may be left out.", "The remaining notes are on the crystal's structure and ground state.", "The gap in r²SCAN is typically 20 to 30% too narrow, by our tests."], "caution": "Some of these results are doubtful; see the notes after them.", "values": {"stable_charges": null, "transition_levels": null, "formation_energy_with_fermi_level_at_valence_band_top_eV": null, "formation_energy_with_fermi_level_in_mid_gap_eV": null}, "structure": {"cell": {"a": 11.818, "b": 7.634, "c": 6.1, "beta": 111.57}, "sites": [["Hg", "4i", 0.3853, 0, 0.9528], ["Hg", "8j", 0.116, 0.26, 0.5831], ["Si", "4i", 0.1474, 0, 0.1031], ["O", "2a", 0, 0, 0], ["O", "4i", 0.1944, 0, 0.8805], ["O", "8j", 0.1937, 0.1766, 0.262]], "relaxed_in": "r²SCAN", "starting_structure": "a measured one from the Crystallography Open Database"}, "ground_state": {"method": "r²SCAN", "program": "our DFT code", "energy_above_hull_meV_per_atom": 0, "magnetic_order": "none"}, "notes_on_the_results": {"notes": ["The band edges are HSE06's, by our DFT code, 2.4 eV apart. Aligned by the mean electrostatic potential, HSE06's valence-band top lies 0.31 eV below r²SCAN's, and its conduction-band bottom 0.22 eV above r²SCAN's, whose gap is 1.83 eV with the supercell's settings. These values leave out spin–orbit coupling, which hardly changes the ground state's gap. Unless it is said below, a deep level stays put while those edges move, so its depth changes by that edge's shift.", "The defect's levels aren't settled, since at a charge of +2 a run didn't finish or didn't settle, and at a charge of +4 the whole cell rearranged. Started from the same rearrangement, the perfect supercell gains nothing that matters in PBEsol, so the rearrangement is the defect's own, and reaches too far for this cell.", "The study goes on without counting those runs of the defect, so none of the numbers below is settled. As the Fermi level rises through the gap, the defect's charge goes from +3 to +2, then −1, then −4. (+3/+2) lies 0.30 eV above the valence-band top and 2.06 eV below the conduction-band bottom. (+2/−1) lies 0.88 eV above the valence-band top and 1.48 eV below the conduction-band bottom. It takes more than one electron at once (negative U), and there the charge +1 lies 0.01 eV higher and 0 lies 0.46 eV higher. (−1/−4) lies 1.65 eV above the valence-band top and 0.71 eV below the conduction-band bottom. It takes more than one electron at once (negative U), and there the charge −2 lies 0.15 eV higher and −3 lies 0.21 eV higher.", "At a charge of −1, with one unpaired electron and 90% of the atoms' spin on two O, one O atom nearby moves 1.7 Å, and then has 1 O at 1.37 Å. At a charge of +2, with two unpaired electrons and 93% of the atoms' spin on four O, one O atom nearby moves 1.8 Å, and then has 1 O at 1.36 Å, while one other O atom moves 1.0 Å, and 4 atoms have between them formed 2 O–O bonds of 1.32 to 1.36 Å. At a charge of +3, with three unpaired electrons and 83% of the atoms' spin on three O, one O atom nearby moves 2.0 Å, into the empty site, and then has 1 O at 1.23 Å, while 2 other O atoms move 1.1 to 1.7 Å, and 4 atoms have between them formed 2 O–O bonds of 1.23 to 1.36 Å. At a charge of −4, one Hg atom nearby moves 1.3 Å towards the site, and then has 2 O at 2.11 to 2.47 Å, while one other Hg atom moves 1.1 Å towards the site.", "Formation energy, not settled: 5.80 eV with the Fermi level in mid-gap (4.04 eV at the valence-band top and 2.51 eV at the conduction-band bottom), with a chemical potential, counted from the element at 0 K, of −7.08 eV for Si, in equilibrium with elemental Hg and solid SiO₂ from the Materials Project. By these energies the crystal can't form from O₂ at 1000 K and 1 bar (−1.10 eV for O), so the growth that needs the least of that gas is taken, whether or not it is the best.", "At a charge of −4 the defect can capture a hole from the valence-band top, which frees 1.44 eV. Its luminescence isn't settled, since its levels aren't, so these numbers are only for information. The atoms then move, by 6.4 amu^½ Å in mass-weighted distance, and give 0.23 eV to phonons, so the emission peaks at 1.21 eV. Of that relaxation, 0.13 eV is the correction for the cell's size, mostly for the ions' polarisation beyond it. The motion and its forces are only those within the cell. By the forces that set off that motion, the phonons' mean energy is 46 meV, and so the Huang–Rhys factor is 5.0. That makes the band 0.24 eV wide at half its height in the cold, and 0.28 eV at 300 K. The two states' parabolas cross 1.6 eV up, which is the classical barrier to capture without light. Any error in HSE06's gap passes into these energies. This capture is at the level (−3/−4), 1.44 eV above the valence-band top and 0.92 eV below the conduction-band bottom. That isn't among the levels above, since the state at a charge of −3 misses being stable by 0.21 eV where it comes nearest. In that state, with one unpaired electron, one Hg atom nearby moves 1.1 Å towards the site, and then has 3 O at 2.12 to 2.56 Å, while one other Hg atom moves 0.9 Å towards the site.", "At a charge of +4 and +2 at least one starting structure didn't settle, or rearranged the whole cell, and is left out.", "These further numbers aren't settled. Another state at a charge of +4 isn't counted, since the whole cell rearranged. If it is counted, then by r²SCAN's own states, at +4, +3, +2, +1, 0, −1, −2, −3 and −4, the uncounted state at a charge of +4 misses being stable by 0.35 eV."], "on_the_method": {"known_error": "This sort of defect wasn't checked systematically, but donors' levels deeper than 0.1 eV were 0.4 eV from measured ones on average, and anion vacancies' 0.6 eV; formation energies were 0.5 eV off for Schottky and Frenkel pairs, nearly all in halides, and a like calculation of neutral oxygen vacancies was 0.8 eV off."}}, "run_times": {"this_property": ["Our DFT code, r²SCAN single point, 2 runs (15 atoms): 9 s (36 k-points) and 12 s (150 k-points) on 4 vCPUs.", "Our DFT code, HSE06 single point with band energies (15 atoms, 36 k-points, bands at 4 k-points): 2.0 min on 16 vCPUs (Intel Xeon).", "Our DFT code, r²SCAN single point with band energies (15 atoms, 75 k-points, bands at 4 k-points): 19 s on 4 vCPUs (Intel Xeon).", "Our DFT code, r²SCAN DFPT Γ-point phonons, permittivity and Born charges with their ground state (15 atoms, 60 k-points, further k-points of its own for the field's response): 45 s on 16 vCPUs (AMD EPYC).", "pydefect, finite-size charge corrections, 45 runs: 1 to 3 s each on 4 vCPUs, summing to 94 s.", "Its runs, timed or not, include those on the perfect crystal, and any on an element, but not those behind its hull of competing phases."]}}